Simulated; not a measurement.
{"formula": "CsGdMnO3", "space_group": "Cmcm", "property": "refractive index and optical absorption", "method": {"name": "r²SCAN+U by independent particles, moved to HSE06's gap, without excitons, local fields, phonons or spin–orbit coupling", "program": "dft", "known_error": "We have no test on magnets, and in our tests on 54 other crystals with direct gaps over 1.2 eV, it missed the refractive index measured below the gap by 3% on average."}, "notes": ["In a magnet one shift for all transitions is crude, and those within an ion's own shell, which colour many such crystals, are missing. r²SCAN+U misplaces the f levels of Gd, so the transitions from or to them are unreliable.", "The onsets share the error of HSE06's gap. In our tests on 44 magnetic insulators of 3d metals, HSE06 missed the measured gap, mostly an edge of absorption, by 0.7 eV on average, and was usually too wide.", "The remaining notes are on the crystal's structure and ground state.", "In our tests on oxides, the gap in r²SCAN with a U missed measured ones by 0.5 eV on average, and was about as often too wide as too narrow.", "r²SCAN+U can choose the wrong magnetic order, or give one to a crystal that really has none."], "structure": {"cell": {"a": 3.635, "b": 13.737, "c": 9.34}, "sites": [["Cs", "4c", 0, 0.29, 0.25], ["Gd", "4a", 0, 0, 0], ["Mn", "4c", 0, 0.567, 0.25], ["O", "4c", 0, 0.9802, 0.25], ["O", "8f", 0, 0.3978, 0.5469]], "relaxed_in": "r²SCAN+U (U = 1.7 eV on Mn)", "starting_structure": "a calculated one from the Open Quantum Materials Database"}, "values": {"refractive_index_at_long_wavelengths": 1.88, "electronic_permittivity": 3.53, "refractive_index_at_589_nm": 1.92, "refractive_index_at_589_nm_by_polarisation": {"along a": 1.95, "along b": 1.87, "along c": 1.94}, "birefringence_at_long_wavelengths": 0.078, "birefringence_at_589_nm": 0.085, "abbe_number": 27, "onset_of_direct_absorption_at_1_per_μm_eV": 3.68, "onset_above_band_gap_eV": 0.65, "onset_of_direct_absorption_at_10_per_μm_eV": 4.65, "direct_absorption_at_589_nm_per_μm": 0, "efficiency_of_an_ideal_solar_cell_0.5_μm_thick_by_direct_absorption_percent": 0.6}, "ground_state": {"method": "r²SCAN+U", "program": "dft", "energy_above_hull_meV_per_atom": 54, "magnetic_order": "antiferromagnetic"}, "notes_on_the_results": {"notes": ["Every transition is moved up by 0.84 eV, which makes the least direct gap 3.29 eV, as in HSE06. The band gap in HSE06 is 3.04 eV, and without phonons nothing is absorbed between the two.", "The transition across r²SCAN+U's least direct gap is forbidden or nearly so: its Kane energy 2|p|²/m is under 0.01 eV. The first transition at that point whose mean Kane energy is 1 eV or more lies 1.66 eV higher.", "Direct absorption that is under 1 per μm, but can still matter in a thick piece, begins at the least direct gap of 3.29 eV.", "Some polarisation reaches 1 per μm at 3.58 eV, and at 4.26 eV all of them do, a spread of 0.68 eV. By axis, it is first reached at 3.79 eV along a, 3.58 eV along b and 4.26 eV along c.", "Up to 10 eV, the mean ε₂, smoothed by 0.1 eV, has a peak of 3.7 at 7.9 eV.", "Sunlight (AM1.5G) offers 1.7 mA/cm² above the band gap of 3.04 eV, of which a film 500 nm thick on a mirror, with no reflection at its front, absorbs 0.2 by direct transitions. With only the radiative loss of a perfect absorber with that gap, a film's efficiency would be 0.6%."]}, "run_times": {"this_property": ["HSE06 single point with band energies (24 atoms, 24 k-points, bands at 4 k-points, spin-polarised): 92 s on 32 vCPUs (Intel Xeon).", "r²SCAN+U single point with independent-particle optics (24 atoms, 80 k-points, 20-point k-mesh for the optics, 279 bands, k·p interpolation between the k-points, spin-polarised): 4.0 min on 16 vCPUs (Intel Xeon).", "r²SCAN+U single point with independent-particle optics (24 atoms, 80 k-points, 1 k-point for the optics, 106 empty bands, spin-polarised): 63 s on 16 vCPUs (AMD EPYC).", "Together these used 2.2 vCPU-hours."]}}